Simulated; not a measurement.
{"formula": "LaRh", "space_group": "Cmcm", "property": "plasma frequency and Fermi velocity", "method": {"name": "r²SCAN", "program": "The DFT code and BoltzTraP2 26.3.1", "known_error": "In our tests on 28 metals, its plasma frequencies missed the measured ones by 13% in the median and were mostly too high, most of all in the magnets Fe and FeSn, at 1.7 and 2.6 times the measured."}, "notes": ["BoltzTraP2 interpolated the bands from 2412 irreducible k-points. The sums over the Fermi surface are at 300 K, without spin–orbit coupling. The plasma frequency is Drude's, unscreened. All electrons are taken to have one mean free path λ, which isn't calculated. Correlations that make electrons heavier are left out."], "values": {"plasma_frequency_eV": 3.03, "rms_fermi_velocity_1e5_m_per_s": 5.01, "resistivity_times_mean_free_path_1e-16_ohm_m2": 28.8, "lowest_plasma_frequency_eV": 2.44, "highest_plasma_frequency_eV": 3.64, "resistivity_times_mean_free_path_along_best_axis_1e-16_ohm_m2": 22.1, "resistivity_times_mean_free_path_along_worst_axis_1e-16_ohm_m2": 40.0}, "structure": {"cell": {"a": 3.972, "b": 11.518, "c": 4.13}, "sites": [["La", "4c", 0, 0.1383, 0.25], ["Rh", "4c", 0, 0.4118, 0.25]], "relaxed_in": "r²SCAN", "starting_structure": "a calculated one from the Materials Project"}, "ground_state": {"method": "r²SCAN", "program": "dft", "energy_above_hull_meV_per_atom": 43, "magnetic_order": "none"}, "notes_on_the_results": {"notes": ["The plasma frequency is 3.64 eV along c, 2.89 along a and 2.44 along b, with a root mean square of 3.03.", "The resistivity times λ is 22.1 × 10⁻¹⁶ Ω m² along c, 29.6 along a and 40.0 along b, with a harmonic mean of 28.8.", "The remaining notes are on the crystal's structure and ground state.", "The crystal lies 43 meV per atom above another structure of this formula, one from Alexandria in space group P6_3/mmc."]}, "run_times": {"this_property": ["r²SCAN single point with band energies, 5 runs (4 atoms, 480 k-points): from 8 s (bands at 136 k-points) to 20 s (bands at 320 k-points) on 4 vCPUs, summing to 71 s.", "r²SCAN single point with band energies, 2 runs (4 atoms, 480 k-points): 9 s (bands at 904 k-points) and 17 s (bands at 2,412 k-points) on 16 vCPUs (AMD EPYC).", "BoltzTraP2, band interpolation and Boltzmann transport, 4 runs (4 atoms, 4 bands): from 3 s (136 irreducible k-points) to 18 s (2,412 irreducible k-points) on 4 vCPUs (AMD EPYC), summing to 28 s.", "Together these used 14 vCPU-minutes."]}}